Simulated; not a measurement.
{"formula": "ZnVTeO6", "space_group": "C2/c", "property": "orbital make-up of the electronic states", "method": {"name": "r²SCAN, with Löwdin's projections of the states", "program": "our DFT code", "known_error": "In our tests on 61 crystals, our DFT code and VASP agreed within 0.05 eV on a centre and 1 point on a share nine times in ten, but another choice of orbitals often changes a share by 10 to 60% of itself, and typically moves a centre by 0.1 eV, or by 0.3 for an early metal's d and 0.7 for a metal's p."}, "notes": ["Our DFT code projects the states on free atoms' orbitals, made orthogonal by Löwdin's method, and our own script averages over energy, so counts and shares are approximate.", "A shell's centre is the mean energy of the middle 80% of its filled states, over all its element's atoms, and its marks are the means around their 10% and 90% points. Its count includes its share of the bonds, so a formally empty shell has one too.", "What a shell has below the lowest energy that is counted, as in the 2s bands of N, O and F, is left out, so its count can be short.", "In our tests against measurement (in arXiv:1505.05245 and arXiv:2007.11150), r²SCAN put the d states of Zn and Cd 1.6 to 3.2 eV too high.", "Energies are from the valence-band top, and states are counted down to −12 eV, or −17 for Zn 3d and Te 5s. A shell may have gaps between its marks, so its centre is a mean and needn't be a level. Weight in a distant band can pull a mark far out, and the centre too.", "The shares of the highest filled and the lowest empty state are means over any states that are degenerate with them. Those within 0.3 eV can differ, since a flatter band nearby can outweigh that state.", "The rest of the states lies in shells that aren't named, such as most elements' outer s, or in no orbital, as between the atoms. Most metals' empty p shells aren't projected on, so their neighbours' counts and shares take in part of that weight.", "These states are calculated without spin–orbit coupling, which would split Te 5p.", "The remaining notes are on the crystal's structure and ground state.", "r²SCAN can choose the wrong magnetic order, or give one to a crystal that really has none."], "caution": "The crystal's structure or ground state is in some doubt; see the notes after the results.", "values": {"filled_shells": {"Zn 3d": {"electrons_per_atom": 9.9, "centre_eV": -5.61, "lower_mark_eV": -6.5, "upper_mark_eV": -3.9}, "V 3d": {"electrons_per_atom": 2.9, "centre_eV": -3.58, "lower_mark_eV": -6.9, "upper_mark_eV": -0.1}, "Te 5s": {"electrons_per_atom": 0.7, "centre_eV": -10.82, "lower_mark_eV": -11.1, "upper_mark_eV": -7.1}, "Te 5p": {"electrons_per_atom": 1.2, "centre_eV": -6.94, "lower_mark_eV": -7.7, "upper_mark_eV": -4.6}, "O 2p": {"electrons_per_atom": 5.0, "centre_eV": -4.12, "lower_mark_eV": -7.2, "upper_mark_eV": -2.1}}, "shares_within_0.3_eV_of_the_valence_band_top_percent": {"V 3d": 71, "O 2p": 23, "Te 5s": 2, "Te 5p": 1, "the rest": 3}, "shares_within_0.3_eV_of_the_conduction_band_bottom_percent": {"V 3d": 73, "O 2p": 20, "Te 5s": 3, "Te 5p": 1, "the rest": 3}, "shares_of_the_highest_filled_state_percent": {"V 3d": 69, "O 2p": 26, "Te 5s": 1, "Te 5p": 1, "the rest": 2}, "shares_of_the_lowest_empty_state_percent": {"V 3d": 75, "O 2p": 16, "Te 5s": 4, "Te 5p": 1, "the rest": 4}, "other_spins_edge_below_the_valence_band_top_eV": 1.51, "other_spins_edge_above_the_conduction_band_bottom_eV": 0.38, "top_and_bottom_have_opposite_spins": false}, "structure": {"cell": {"a": 4.942, "b": 8.933, "c": 8.965, "beta": 90.82}, "sites": [["Zn", "4a", 0, 0, 0], ["V", "4e", 0, 0.3339, 0.25], ["Te", "4e", 0, 0.6566, 0.25], ["O", "8f", 0.145, 0.492, 0.1342], ["O", "8f", 0.1772, 0.1669, 0.1314], ["O", "8f", 0.1828, 0.1892, 0.6363]], "relaxed_in": "r²SCAN", "starting_structure": "a calculated one from the Alexandria database"}, "ground_state": {"method": "r²SCAN", "program": "our DFT code", "energy_above_hull_meV_per_atom": 87, "magnetic_order": "ferromagnetic", "kind_of_order_is_decided_in_this_method": false}, "notes_on_the_results": {"notes": ["The remaining notes are on the crystal's structure and ground state.", "The crystal's relaxation began in space group P-31c with 18 atoms in the primitive cell, and didn't keep that symmetry.", "The magnetic order is undecided, since the lowest states are too close to rank with confidence.", "The gap depends on the order: in r²SCAN and on the same k-points, another state, with opposed spins and no net moment, has a gap that is 0.06 eV wider.", "Without a U, the gap in r²SCAN of a compound with moments on an open d shell can be several times too narrow."]}, "run_times": {"this_property": ["Our DFT code, r²SCAN single point with density of states (18 atoms, 196 k-points, 1,183-point k-mesh for the density of states, spin-polarised): 66 s on 16 vCPUs (AMD EPYC)."]}}